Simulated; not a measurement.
{"formula": "BiSb3Se6", "space_group": "P2_1/m", "property": "point defect", "of": {"defect": "Sb on Bi's site"}, "method": {"name": "DD-RSH-CAM supercell at one k-point, with the atoms held where r²SCAN+rVV10 left them after a search in PBEsol, and corrected for its size", "program": "VASP 6.6.1, with our DFT code for the band gap and the permittivities, and pydefect 0.10.1 for the correction"}, "notes": ["Charges from +2 to −2 were calculated, in a supercell of 60 atoms whose images lie 11.9 Å apart. There, at one mean-value k-point, away from Γ, VASP relaxed 16 defect structures with PBEsol, and then, with r²SCAN+rVV10, the best at each charge that the defect held. A relaxation stops, often at its first step in the second functional, once it is predicted to gain under 4 meV more in the first or 8 meV in the second, and that gain is counted. One that runs out of steps may have up to 50 meV left. The size correction (after Kumagai and Oba) uses a static permittivity of 31 to 135 by axis.", "An electron that might trap itself beside it wasn't sought. Only the nearest neighbours are listed, so longer bonds may be left out.", "The remaining notes are on the crystal's structure and ground state.", "The ground state's band edges weren't searched for again with spin–orbit coupling, so its gap with that may be too wide. The ground state's two gaps alone don't show whether spin–orbit coupling has inverted the bands.", "Without spin–orbit coupling, the gap in r²SCAN+rVV10 of a compound of Pb, Bi or Po can be far wider than the real one, as it is in PbTe and Bi₂Te₃.", "With spin–orbit coupling a gap in r²SCAN+rVV10 is usually too narrow, unless the bands are inverted, so it needn't be nearer the real one than the gap without."], "values": {"host_band_gap_eV": 0.76, "stable_charges": [0], "transition_levels": []}, "structure": {"cell": {"a": 11.912, "b": 4.034, "c": 12.282, "beta": 105.68}, "sites": [["Bi", "2e", 0.1757, 0.25, 0.4963], ["Sb", "2e", 0.3521, 0.25, 0.9323], ["Sb", "2e", 0.5865, 0.25, 0.6448], ["Sb", "2e", 0.9426, 0.25, 0.1678], ["Se", "2e", 0.1313, 0.25, 0.9836], ["Se", "2e", 0.2521, 0.25, 0.2946], ["Se", "2e", 0.5859, 0.25, 0.9066], ["Se", "2e", 0.6128, 0.25, 0.4397], ["Se", "2e", 0.7589, 0.25, 0.2428], ["Se", "2e", 0.975, 0.25, 0.6204]], "relaxed_in": "r²SCAN+rVV10", "starting_structure": "a calculated one from the Alexandria database"}, "ground_state": {"method": "r²SCAN+rVV10", "program": "our DFT code", "energy_above_hull_meV_per_atom": 23, "magnetic_order": "none"}, "notes_on_the_results": {"notes": ["VASP then ran DD-RSH-CAM on one of the defect's structures and on the perfect cell, with the atoms held. Those are the states that were stable in r²SCAN or might become so, and the hybrid hasn't tested any other charge. The valence-band top is the perfect cell's highest level, moved by r²SCAN's step from its k-point to the true top, and the gap of 0.8 eV is DD-RSH-CAM's by our DFT code. These values leave out spin–orbit coupling, which narrows the ground state's gap by 0.24 eV. DD-RSH-CAM's share of exact exchange falls from 100% at short range to 6% at long range, which is the inverse of the crystal's electronic permittivity, and is half way between at 0.4 Å.", "The defect is neutral at every Fermi level, with no level found in the gap. No positive state was found to be stable in the gap. No negative state was found to be stable in the gap.", "Counting from the valence-band top, the study from r²SCAN+rVV10's energies, in HSE06's gap of 0.8 eV, has no level in the gap.", "At a charge of 0, it has 6 Se at 2.70 to 3.22 Å, where Bi had 6 Se at 2.82 to 3.16 Å."], "on_the_method": {"known_error": "This sort of defect wasn't checked systematically, but donors' levels deeper than 0.1 eV were 0.4 eV from measured ones on average, and anion vacancies' 0.2 eV."}}, "run_times": {"this_property": ["Our DFT code, r²SCAN DFPT permittivity and Born charges with their ground state (20 atoms, 48 k-points, 144-point k-mesh for the density and further k-points of its own for the field's response): 22 s on one H100 GPU.", "Our DFT code, RPA@r²SCAN dielectric matrix at one q-point with its ground state (20 atoms, 2 k-points, 2,370 empty bands, 100 eV screening cutoff): 98 s on 16 vCPUs (AMD EPYC).", "Our DFT code, DD-RSH-CAM single point (20 atoms, 36 k-points): 37 min on 32 vCPUs (Intel Xeon).", "Our DFT code, DD-RSH-CAM's screened stand-in single point with band energies (20 atoms, 36 k-points, bands at 8 k-points): 5.1 h on 32 vCPUs (Intel Xeon).", "Our DFT code, r²SCAN single point, 2 runs (20 atoms): 9 s (18 k-points) and 41 s (72 k-points) on 4 vCPUs.", "Our DFT code, r²SCAN single point with band energies, 2 runs (20 atoms, 48 k-points): 61 s (bands at 26 k-points) and 90 s (bands at 101 k-points) on 4 vCPUs (Intel Xeon 6975P-C).", "Our DFT code, r²SCAN single point with band energies (20 atoms, 48 k-points, bands at 53 k-points): 3 s on one H100 GPU.", "Our DFT code, HSE06 single point with band energies (20 atoms, 36 k-points, bands at 7 k-points): 2.4 h on 32 vCPUs (Intel Xeon).", "Our DFT code, r²SCAN single point with band energies (20 atoms, 36 k-points, bands at 4 k-points): 65 s on 4 vCPUs (Intel Xeon).", "Our DFT code, r²SCAN DFPT Γ-point phonons, permittivity and Born charges with their ground state (20 atoms, 48 k-points, 144-point k-mesh for the density and further k-points of its own for the field's response): 6.9 min on 16 vCPUs (AMD EPYC).", "Our DFT code, r²SCAN DFPT Γ-point phonons with their ground state (20 atoms, 180 k-points): 5.4 min on 16 vCPUs (AMD EPYC).", "pydefect, finite-size charge corrections, 14 runs: 1 to 2 s each on 4 vCPUs (AMD EPYC), summing to 27 s.", "Its runs, timed or not, include those on the perfect crystal, and the semilocal search for the defect's structures."]}}